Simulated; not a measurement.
{"formula": "Ag2FeSnS4", "space_group": "I-42m", "property": "band gap", "method": {"name": "HSE06, without phonons or spin–orbit coupling, but for the values that name the coupling", "program": "dft", "known_error": "In our tests on 44 magnetic insulators of 3d metals, HSE06 missed the measured gap, mostly an edge of absorption, by 0.7 eV on average, and was usually too wide."}, "notes": ["Whether the gap is direct is judged in the zone of the magnetic cell, which is twice as large as the crystal's primitive cell and folds its bands.", "HSE06 can open a false gap in a magnetic chalcogenide, pnictide or intermetallic compound of V, Cr, Fe, Co or Ni that is really a metal, or make a real gap far too wide: in one of our tests three times the measured one.", "That is with the moments along c, and is only an estimate, since a magnet's band edges may be other states in the two methods.", "The remaining notes are on the crystal's structure and ground state.", "r²SCAN can choose the wrong magnetic order, or give one to a crystal that really has none."], "values": {"band_gap_eV": 1.71, "gap_type": "direct", "least_direct_gap_eV": 1.71, "band_gap_with_spin_orbit_eV": 1.7}, "structure": {"cell": {"a": 5.544, "c": 11.897}, "sites": [["Ag", "4d", 0, 0.5, 0.25], ["Fe", "2a", 0, 0, 0], ["Sn", "2b", 0, 0, 0.5], ["S", "8i", 0.2408, 0.2408, 0.1139]], "relaxed_in": "r²SCAN", "starting_structure": "a calculated one from the Materials Project"}, "ground_state": {"method": "r²SCAN", "program": "dft", "energy_above_hull_meV_per_atom": 26, "band_gap_eV": 0.68, "band_gap_with_spin_orbit_eV": 0.67, "magnetic_order": "antiferromagnetic"}, "notes_on_the_results": {"notes": ["The gap with spin–orbit coupling is HSE06's, less the 0.01 eV that the coupling takes from the gap in r²SCAN on this structure."]}, "run_times": {"this_property": ["HSE06 single point with band energies (16 atoms, 25 k-points, bands at 5 k-points, spin-polarised): 6.2 min on 16 vCPUs (AMD EPYC)."]}}